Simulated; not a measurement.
{"formula": "Rb3Ce2PuS6", "space_group": "C2/m", "property": "band gap", "method": {"name": "HSE06, without phonons or spin–orbit coupling", "program": "dft", "known_error": "We have no test on such magnets, and in our tests on four magnetic dioxides of actinides HSE06 missed the measured gap by 0.3 eV on average."}, "notes": ["The least direct gap is taken within one spin.", "Spin–orbit coupling, which is left out, splits a partly filled f shell, and may change this gap markedly.", "Coordinates of k are in the reciprocal axes of the conventional cell.", "The remaining notes are on the crystal's structure and ground state.", "r²SCAN leaves the 4f electron of trivalent Ce at the Fermi level, which can make an insulator a metal. A partly filled 4f shell has several states in r²SCAN, and a calculation can end in one that is up to 0.1 eV per atom above the lowest.", "A partly filled 5f shell has several states in r²SCAN, and a calculation can end in one that is up to 0.1 eV per atom above the lowest, with another gap and another ranking of the magnetic orders.", "r²SCAN puts the filled 5f levels of plutonium too high and the empty ones too low, so the real gap may be much wider than r²SCAN's.", "r²SCAN+rVV10 can choose the wrong magnetic order, or give one to a crystal that really has none."], "caution": "The crystal's structure or ground state is in some doubt; see the notes after the results.", "structure": {"cell": {"a": 7.288, "b": 12.672, "c": 7.971, "beta": 107.81}, "sites": [["Rb", "2a", 0, 0, 0], ["Rb", "4g", 0, 0.3327, 0], ["Ce", "4h", 0, 0.1666, 0.5], ["Pu", "2d", 0, 0.5, 0.5], ["S", "4i", 0.2375, 0, 0.6981], ["S", "8j", 0.2298, 0.3353, 0.6977]], "relaxed_in": "r²SCAN+rVV10", "starting_structure": "a calculated one from the Alexandria database"}, "values": {"band_gap_eV": 2.6, "gap_type": "indirect", "valence_top_at": "Γ", "conduction_bottom_at": "zone-boundary point k = (0.5, 0.5, −0.5)", "least_direct_gap_eV": 2.83, "least_direct_gap_at": "zone-boundary point k = (0.5, 0.5, −0.5)", "band_gap_with_spin_orbit_eV": null}, "ground_state": {"method": "r²SCAN+rVV10", "program": "dft", "energy_above_hull_meV_per_atom": 0, "band_gap_eV": 0.38, "band_gap_with_spin_orbit_eV": 0.46, "magnetic_order": "ferromagnetic", "kind_of_order_is_decided_in_this_method": false}, "notes_on_the_results": {"notes": ["Both edges belong to the majority spin.", "HSE06 with spin–orbit coupling isn't set up here for magnets. The change that the coupling makes in r²SCAN+rVV10 would leave a gap of 2.68 eV, but what it does to this partly filled shell there needn't hold in HSE06.", "The remaining notes are on the crystal's structure and ground state.", "The ground state's moments on plutonium are the spins alone, without the orbital moments that spin–orbit coupling brings. The real moments on plutonium, and their order, may be quite different, or they may vanish.", "The magnetic order is undecided, since the lowest states are too close to rank with confidence."]}, "run_times": {"this_property": ["HSE06 single point with band energies, 2 runs (12 atoms, 3×3×3 k-mesh, bands at 7 k-points, spin-polarised): 7.0 to 9.1 min each on 16 vCPUs (Intel Xeon).", "PBEsol+U single point, with its SCF unconverged (12 atoms, 8 k-points, spin-polarised): 32 s on 4 vCPUs (Intel Xeon).", "PBEsol+U single point, 2 runs (12 atoms, 8 k-points, spin-polarised): 17 s to 3.6 min each on 4 vCPUs (Intel Xeon).", "PBEsol+U search for the lowest filling of the orbitals (12 atoms, 8 k-points, spin-polarised, light settings): 76 s on 4 vCPUs (Intel Xeon).", "Together these used 4.7 vCPU-hours."]}}